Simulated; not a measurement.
{"formula": "Ba2AuSe", "space_group": "Cmcm", "property": "orbital make-up of the electronic states", "method": {"name": "r²SCAN+rVV10, with Löwdin's projections of the states", "program": "our DFT code", "known_error": "In our tests on 61 crystals, our DFT code and VASP agreed within 0.05 eV on a centre and 1 point on a share nine times in ten, but another choice of orbitals often changes a share by 10 to 60% of itself, and typically moves a centre by 0.1 eV, or by 0.3 for an early metal's d and 0.7 for a metal's p."}, "notes": ["Our DFT code projects the states on free atoms' orbitals, made orthogonal by Löwdin's method, and our own script averages over energy, so counts and shares are approximate.", "A shell's centre is the mean energy of the middle 80% of its filled states, over all its element's atoms, and its marks are the means around their 10% and 90% points. Its count includes its share of the bonds, so a formally empty shell has one too.", "Energies are from the Fermi level, and states are counted down to −12 eV, or −17 for Ba 5p and Se 4p. A shell may have gaps between its marks, so its centre is a mean and needn't be a level. Weight in a distant band can pull a mark far out, and the centre too.", "Densities of states are of both spins, and are converged to about 5%, except beside narrow peaks and in dips. Those at the Fermi level are averaged over about 0.1 eV, so beside a steep edge they take in its tail.", "The rest of the states lies in shells that aren't named, such as most elements' outer s, or in no orbital, as between the atoms. Most metals' empty p shells aren't projected on, so their neighbours' counts and shares take in part of that weight.", "The empty d shell of Ba is projected on for the shares, and not for the counts.", "The d shell of Ba is wide enough to take in part of the neighbours' states, so its weight at the Fermi level can be too high.", "These states are calculated without spin–orbit coupling, which would split Au 5d, Ba 5p and Se 4p."], "structure": {"cell": {"a": 4.559, "b": 25.678, "c": 4.761}, "sites": [["Ba", "4c", 0, 0.0632, 0.25], ["Ba", "4c", 0, 0.3157, 0.25], ["Au", "4c", 0, 0.4629, 0.25], ["Se", "4c", 0, 0.1891, 0.25]], "relaxed_in": "r²SCAN+rVV10", "starting_structure": "a calculated one from the Alexandria database"}, "values": {"filled_shells": {"Ba 5p": {"electrons_per_atom": 6.0, "centre_eV": -14.43, "lower_mark_eV": -14.9, "upper_mark_eV": -13.8}, "Au 5d": {"electrons_per_atom": 9.8, "centre_eV": -4.7, "lower_mark_eV": -5.3, "upper_mark_eV": -4.0}, "Se 4p": {"electrons_per_atom": 5.5, "centre_eV": -3.5, "lower_mark_eV": -4.1, "upper_mark_eV": -3.0}}, "states_at_the_fermi_level_per_eV_per_atom": 0.66, "mean_states_per_eV_per_atom_in_ranges_from_the_fermi_level": {"−1.5 to 0 eV": 0.17, "−0.3 to 0 eV": 0.42, "0 to 0.3 eV": 0.77, "0 to 1.5 eV": 0.79}, "shares_at_the_fermi_level_percent": {"Ba 5d": 72, "Se 4p": 2, "Au 5d": 2, "the rest": 25}, "states_at_the_fermi_level_per_eV_per_atom_of_its_element": {"Ba 5d": 0.94, "Au 5d": 0.042, "Se 4p": 0.044}}, "ground_state": {"method": "r²SCAN+rVV10", "program": "our DFT code", "energy_above_hull_meV_per_atom": 56, "magnetic_order": "none"}, "notes_on_the_results": {"notes": ["Within 1.5 eV of the Fermi level the density of states, per eV and atom and averaged over about 0.1 eV, is highest (0.96) at +1.40 eV. Unaveraged, it is under 0.002, as in a gap or a very light band, from about −1.88 to −1.08 eV."]}, "run_times": {"this_property": ["Our DFT code, r²SCAN+rVV10 single point with density of states, 2 runs (8 atoms, 8×8×8 k-mesh, 3,150-point k-mesh for the density of states): 49 to 61 s each on 16 vCPUs (AMD EPYC).", "Of these, the runs added for the analysis of the shells (methods run: r²SCAN+rVV10) used 13 vCPU-minutes.", "Of these, the runs added for the analysis of the Fermi level (methods run: r²SCAN+rVV10) used 16 vCPU-minutes.", "A calculation may also rest on runs that weren't added for it."]}}